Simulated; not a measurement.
{"formula": "C12H12CuN2O6", "space_group": "Cc", "property": "Bader charges", "method": {"name": "r²SCAN+rVV10, with Bader's analysis of the density", "program": "our DFT code", "known_error": "In our tests on over 100 crystals, our DFT code's and VASP's mean charges of an element differed by 0.01 e in the median, and by about 0.3 e at most, in perchlorates, where our DFT code's match a calculation with all the electrons."}, "notes": ["Sites are numbered by element in the order of the structure's list, and are given only where an element's atoms differ by 0.05 e or more.", "A Bader charge is not an oxidation state: in a salt it's usually smaller, and in an alloy it also counts how the atoms share the space.", "Our own script averages the atoms' charges, and gives any maximum of the density on a bond between two like atoms of a non-metal or metalloid to those atoms.", "The remaining notes are on the crystal's structure and ground state.", "r²SCAN binds monovalent Cu in oxides too weakly against divalent Cu and the metal, by about 0.1 eV for each Cu atom in our test against measurement. So it makes Cu₂O unstable against CuO and Cu, though the real one is stable.", "Without a U, the gap in r²SCAN+rVV10 of a compound with moments on an open d shell can be several times too narrow.", "r²SCAN+rVV10 can choose the wrong magnetic order, or give one to a crystal that really has none."], "caution": "The crystal's structure or ground state is in some doubt; see the notes after the results.", "values": {"mean_charges_e": {"N": -1.32, "H": 0.28, "Cu": 1.2, "C": 0.46, "O": -1.24}, "charges_of_unlike_sites_e": {"H1": 0.11, "H2": 0.62, "H3": 0.12, "H4": 0.1, "H5": 0.57, "H6": 0.09, "H7": 0.15, "H8": 0.64, "H9": 0.63, "H10": 0.1, "H11": 0.14, "H12": 0.11, "C1": -0.01, "C2": 0.01, "C3": -0.03, "C4": 0.5, "C5": 0.53, "C6": 1.73, "C7": -0.01, "C8": 0.52, "C9": -0.01, "C10": 1.74, "C11": 0.01, "C12": 0.52, "O1": -1.21, "O2": -1.22, "O3": -1.27, "O4": -1.27, "O5": -1.26, "O6": -1.23}, "mean_basin_volumes_Å3": {"N": 12.6, "H": 4.4, "Cu": 10.7, "C": 9.7, "O": 17.0}}, "structure": {"cell": {"a": 4.819, "b": 25.179, "c": 10.649, "beta": 96.13}, "sites": [["N", "4a", 0, 0.0564, 0], ["N", "4a", 0.1851, 0.3246, 0.2805], ["H", "4a", 0.0426, 0.463, 0.7205], ["H", "4a", 0.2049, 0.3669, 0.784], ["H", "4a", 0.1995, 0.4983, 0.4351], ["H", "4a", 0.2347, 0.2755, 0.8062], ["H", "4a", 0.2943, 0.1363, 0.5688], ["H", "4a", 0.2994, 0.2522, 0.0278], ["H", "4a", 0.3233, 0.105, 0.0742], ["H", "4a", 0.422, 0.1362, 0.4413], ["H", "4a", 0.4071, 0.3731, 0.9067], ["H", "4a", 0.3855, 0.4303, 0.0806], ["H", "4a", 0.405, 0.1908, 0.9094], ["H", "4a", 0.4477, 0.335, 0.1427], ["Cu", "4a", 0.3384, 0.3859, 0.3845], ["C", "4a", 0.0059, 0.2314, 0.1588], ["C", "4a", 0.2079, 0.263, 0.1124], ["C", "4a", 0.2304, 0.0223, 0.662], ["C", "4a", 0.232, 0.0659, 0.0785], ["C", "4a", 0.2916, 0.3093, 0.1756], ["C", "4a", 0.3525, 0.0666, 0.7452], ["C", "4a", 0.354, 0.0276, 0.1599], ["C", "4a", 0.3825, 0.4919, 0.5011], ["C", "4a", 0.3954, 0.2523, 0.7681], ["C", "4a", 0.3984, 0.3179, 0.59], ["C", "4a", 0.4892, 0.4683, 0.0815], ["C", "4a", 0.4902, 0.2057, 0.8262], ["O", "4a", 0.0212, 0.1699, 0.9937], ["O", "4a", 0.1073, 0.4392, 0.2882], ["O", "4a", 0.2029, 0.1057, 0.7632], ["O", "4a", 0.1987, 0.3426, 0.6268], ["O", "4a", 0.2169, 0.3812, 0.8698], ["O", "4a", 0.2513, 0.145, 0.4806]], "relaxed_in": "r²SCAN+rVV10", "starting_structure": "a measured one from the Crystallography Open Database"}, "ground_state": {"method": "r²SCAN+rVV10", "program": "our DFT code", "energy_above_hull_meV_per_atom": 203, "magnetic_order": "antiferromagnetic", "kind_of_order_is_decided_in_this_method": false}, "notes_on_the_results": {"notes": ["The basins leave out 4% of the cell, where the density is under 0.001 electrons per bohr³.", "The remaining notes are on the crystal's structure and ground state.", "Its volume ends 5% smaller than in the measured structure from which it began.", "The magnetic order is undecided, since the lowest states are too close to rank with confidence.", "The gap depends on the order: in r²SCAN+rVV10 and on the same k-points, another state, with a net moment of 1.0 μB per formula unit, has a gap that is 0.07 eV narrower."]}, "run_times": {"this_property": ["Our DFT code, r²SCAN+rVV10 single point with Bader charges (66 atoms, 81 k-points, spin-polarised): 5.4 min on 16 vCPUs (AMD EPYC)."]}}